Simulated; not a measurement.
{"formula": "MgAlBO4", "space_group": "Pnma", "property": "relaxed structure and formation energy", "method": {"name": "r²SCAN", "program": "dft", "known_error": "On oxides and halides in our tests, it missed measured formation enthalpies by 0.07 eV per atom and volumes by 1% on average. Its competing phases and elements may have used any of our builds. Put on one zero, their energies agreed within 0.13 meV per atom in nine of ten, but about one magnetic run in fifty ended in another state."}, "notes": ["A learned potential took the relaxation's first steps, and DFT finished it. No distortion of lower symmetry was looked for, except any that an order of spins or orbitals brings, so the crystal may be unstable against one.", "The hull is built from a list of measured and predicted phases of these elements, in the same method. Most of those were relaxed by a learned potential and then loosely by DFT, which in a few left the potential's cell as it was.", "A label such as O1 counts that element's sites, in the structure's order.", "Our list of phases has no other structure of this formula, so none was compared.", "The gap in r²SCAN is typically 20 to 30% too narrow, by our tests."], "values": {"formation_energy_eV_per_atom": -3.027, "energy_above_hull_meV_per_atom": 0, "cohesive_energy_eV_per_atom": 6.29, "band_gap_eV": 7.16, "gap_is_direct": false, "least_direct_gap_eV": 7.33, "density_g_per_cm3": 3.46, "volume_Å3_per_atom": 8.65, "magnetic_order": "none", "dimensions_of_bonding": 3, "is_polar": false, "nearest_neighbours_Å": {"B–O": 1.44, "Al–O": 1.85, "Mg–O": 2.03}, "neighbours": {"Mg": "6 O at 2.03 to 2.20 Å [MgO₆ octahedron, angles 69 to 107°]", "Al": "6 O (2 at 1.85, 2 at 1.88 and 2 at 1.98 Å) [AlO₆ octahedron, angles 78 to 102°]", "B": "4 O (1 at 1.44, 2 at 1.48 and 1 at 1.58 Å)", "O1": "1 B at 1.58 Å, 2 Al at 1.85 Å and 1 Mg at 2.03 Å", "O2": "1 B at 1.44 Å, 2 Al at 1.98 Å and 1 Mg at 2.20 Å", "O3": "1 B at 1.48 Å, 1 Al at 1.88 Å and 2 Mg at 2.04 and 2.11 Å"}, "shortest_distances_of_other_pairs_Å": {"Al–Al": 2.84, "Mg–Al": 3.07, "Mg–Mg": 3.6}, "lowest_mixture_of_other_formulas": [{"formula": "Mg2B2O5", "space_group": "P2_1/c", "share_of_atoms": 0.551, "formation_energy_eV_per_atom": -2.85, "structure_is_from": "the Materials Project"}, {"formula": "Al5O6(BO3)", "space_group": "Cmc2_1", "share_of_atoms": 0.306, "formation_energy_eV_per_atom": -3.2, "structure_is_from": "the Materials Project"}, {"formula": "MgAl2O4", "space_group": "Fd-3m", "share_of_atoms": 0.143, "formation_energy_eV_per_atom": -3.254, "structure_is_from": "the Materials Project"}], "energy_above_that_mixture_meV_per_atom": -12}, "measured": ["Measured at an unlisted temperature: a = 9.878 Å, b = 5.675 Å and c = 4.328 Å (Fang and Newnham, Mineralogical Magazine and Journal of the Mineralogical Society, 1965; COD 5000212). The relaxed volume is 0.2% smaller. In the measured cell, the relaxed fractional coordinates put every atom within 0.02 Å of its measured place.", "Measured: density 3.48 g/cm³ (sinhalite, specific gravity).", "Measured: density 3.49 g/cm³ (sinhalite).", "Measured: density 3.46 g/cm³ (sinhalite, single crystal).", "Measured: volume 8.66 Å³/atom (diffraction)."], "structure": {"cell": {"a": 9.867, "b": 5.673, "c": 4.325}, "sites": [["Mg", "4c", 0.2243, 0.25, 0.4858], ["Al", "4a", 0, 0, 0], ["B", "4c", 0.4128, 0.25, 0.9086], ["O", "4c", 0.056, 0.25, 0.756], ["O", "4c", 0.4193, 0.25, 0.2404], ["O", "8d", 0.1489, 0.5387, 0.2649]], "relaxed_in": "r²SCAN", "before_relaxation": {"source": "a measured one from the Crystallography Open Database", "space_group": "Pnma", "cell": {"a": 9.878, "b": 5.675, "c": 4.328}, "sites": [["Mg", "4c", 0.2238, 0.25, 0.4836], ["Al", "4a", 0, 0, 0], ["B", "4c", 0.4116, 0.25, 0.9057], ["O", "4c", 0.055, 0.25, 0.7559], ["O", "4c", 0.4202, 0.25, 0.2418], ["O", "8d", 0.1487, 0.541, 0.2658]]}}, "notes_on_the_results": {"notes": ["Through its 6 O, Mg shares edges with 2 Al and 1 B, and corners with 4 Mg (Mg–O–Mg 121°), 4 Al and 4 B. Through its 6 O, Al shares edges with 2 Mg, 2 Al and 2 B, and corners with 4 Mg and 2 B. Through its 4 O, B shares edges with 1 Mg and 2 Al, and corners with 4 Mg and 2 Al.", "The formation energy is relative to hcp Mg, fcc Al, α-rhombohedral B and O₂ molecules.", "The relaxed crystal is itself among the listed phases, one from the Materials Project, and the Materials Project or the COD lists a sample in its space group.", "No moments survive from a start with parallel spins.", "The band gap is indirect, from a point near k = (0, 0, 0.43) to Γ. The least direct gap lies at Γ. Here k is in the reciprocal axes of the conventional cell."]}, "run_times": {"relaxation_and_ground_state": ["The learned potential PET-MAD, first guess at the structure, which DFT may not use (28 atoms): 12 s on 4 vCPUs (AMD EPYC).", "r²SCAN single point, 2 runs (28 atoms): 10 s (40 k-points, spin-polarised) and 22 s (168 k-points) on 4 vCPUs (Intel Xeon).", "r²SCAN relaxation (28 atoms, 40 k-points, 5 steps): 11 s on 4 vCPUs (Intel Xeon 6975P-C).", "r²SCAN single point with band energies (28 atoms, 40 k-points, bands at 79 k-points): 9 s on 16 vCPUs (AMD EPYC).", "r²SCAN single point with band energies (28 atoms, 40 k-points, bands at 16 k-points): 12 s on 4 vCPUs (AMD EPYC).", "Together these used 6.9 vCPU-minutes."]}}